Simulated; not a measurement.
{"formula": "Bi2Te3", "space_group": "R-3m", "property": "a dopant's or impurity's charge states, levels and formation energy", "of": {"defect": "interstitial Cr"}, "series": ["Guests between the atoms in Bi2Te3 (R-3m)", "Cr between the atoms in different crystals"], "results": {"r²SCAN+rVV10": {"method": {"name": "r²SCAN+rVV10 supercell at one k-point, searched from several starting structures in PBEsol, corrected for its size, and set against HSE06's band edges, with the energies of the states that are stable or nearly so from a larger supercell of 95 atoms at four k-points", "program": "VASP 6.6.1 for the supercells and the alignment of the band edges, and our DFT code for the host's permittivities, gap in HSE06 and competing phases, with our own scripts for the search, the relaxations and the size correction", "known_error": "As it's run here, against 10 measured levels of interstitials (all in Si or Ge), this method was 0.08 eV off on average, or 7% of the gap (18% at worst), where guessing mid-gap is 27% off. Any that it didn't find in the gap (2) count as at its edge. That passed our mark. For impurities of all sorts it missed our pass mark in Ge, since it lacked over a fifth of the levels and it often mistook the change from one guest to another: 29 levels were 24% of the gap off on average, and mostly too high. The tests of the method as it's run here weren't blind: the calculation, and our rules for which values count, were refined after results on those cases had been seen, though nothing was fitted to them. Formation energies were checked only for 8 interstitial 3d metals in Si, and were 0.43 eV (16%) from measured ones on average, and mostly too low.", "formation_energies": "They are VASP's, all lowered by 0.01 eV, which is our DFT code's difference from it on single points at a charge of +2, each with its own elements. That is because VASP's PAW files here are lighter."}, "values": {"host_band_gap_in_HSE06_eV": 0.84, "stable_charges": [3, 2, 1, 0], "further_charges_may_be_stable": true, "transition_levels": [{"charges": "+3/+2", "above_valence_band_eV": 0.16, "below_conduction_band_eV": 0.68}, {"charges": "+2/+1", "above_valence_band_eV": 0.43, "below_conduction_band_eV": 0.41}, {"charges": "+1/0", "above_valence_band_eV": null, "below_conduction_band_eV": null}], "formation_energy_with_fermi_level_at_valence_band_top_eV": {"+3": -0.2, "+2": -0.04, "+1": 0.4, "0": null}, "formation_energy_with_fermi_level_in_mid_gap_eV": 0.81, "growth_for_these_energies": {"favours_the_defect": "most", "chemical_potentials_from_elements_at_0_K_eV": {"Cr": -0.48}, "in_equilibrium_with": ["solid Bi₈Te₇ from the Materials Project", "solid Cr₃Te₄ from the Materials Project"]}, "unpaired_electrons": {"+3": 3, "+2": 4, "+1": 5}, "capture_of_a_carrier": {"check_of_the_relaxation_energy": {"method": "r²SCAN+rVV10 in VASP, on its own structures, corrected for each cell's size", "in_the_first_supercell_at_one_k_point_eV": 0.11, "in_95_atoms_with_four_k_points_eV": 0.09}, "charge_before": 1, "captures": "hole", "zero_phonon_line_eV": 0.43, "relaxation_energy_eV": 0.11, "mean_phonon_energy_meV": null, "huang_rhys_factor": null, "classical_barrier_to_nonradiative_capture_eV": null, "emission_peak_if_radiative_eV": 0.32, "emission_width_at_300_K_eV": 0.18}}, "bader_charges": {"method": "Bader's partition of r²SCAN+rVV10's density in our DFT code, on VASP's structures and spins, in units of e. They are usually much smaller than formal charges.", "by_the_cell's_charge": {"+3": {"guest": 1.03, "nearest_neighbours": [{"element": "Te", "count": 6, "mean_charge": -0.48, "in_the_perfect_crystal": -0.42}]}, "+2": {"guest": 0.96, "nearest_neighbours": [{"element": "Bi", "count": 2, "mean_charge": 0.77, "in_the_perfect_crystal": 0.75}, {"element": "Te", "count": 6, "mean_charge": -0.5, "in_the_perfect_crystal": -0.42}]}, "+1": {"guest": 0.83, "nearest_neighbours": [{"element": "Bi", "count": 2, "mean_charge": 0.74, "in_the_perfect_crystal": 0.75}, {"element": "Te", "count": 6, "mean_charge": -0.51, "in_the_perfect_crystal": -0.42}]}}}, "second_code": {"method": "Our DFT code repeated the stable states in r²SCAN+rVV10 as single points on VASP's structures and spins, with its own PAW files and its own energies of the elements. It then searched each for a lower electronic state, with the spin free and the atoms held. The structures, the band edges, any change in a larger supercell and any hydrogen-like estimate are taken from the first calculation, so those aren't checked.", "levels_above_valence_band": {"(+3/+2)": {"VASP_eV": 0.16, "dft_eV": 0.19, "difference_as_percent_of_the_gap": 3.0}, "(+2/+1)": {"VASP_eV": 0.43, "dft_eV": 0.46, "difference_as_percent_of_the_gap": 2.8}}, "formation_energy_from_the_elements_in_mid_gap": {"VASP_eV": 0.35, "dft_eV": 0.33, "difference_as_percent": -4.3}, "search_by_charge": {"+3": "It found no state more than 0.05 eV lower.", "+2": "It found no state more than 0.05 eV lower.", "+1": "It found no state more than 0.05 eV lower."}}}, "HSE06": {"method": {"name": "HSE06 supercell at one k-point, with the atoms relaxed from where r²SCAN+rVV10 left them after a search in PBEsol, and corrected for its size, with r²SCAN+rVV10's changes of energy in a larger supercell of 95 atoms at four k-points", "program": "Our DFT code, after the semilocal runs in VASP 6.6.1, with our own scripts for the search, the relaxations and the size correction", "known_error": "As it's run here, against 9 measured levels of interstitials (all in Si or Ge), this method was 0.13 eV off on average, or 12% of the gap (28% at worst), where guessing mid-gap is 26% off. Any that it didn't find in the gap (2) count as at its edge. That missed our pass mark, since it lacked over a fifth of the levels. It gave no value for 1 more. For impurities of all sorts it missed our pass mark in Ge, since it lacked over a fifth of the levels and it often mistook the change from one guest to another: 30 levels were 24% of the gap off on average, and mostly too high. The tests of the method as it's run here weren't blind: the calculation, and our rules for which values count, were refined after results on those cases had been seen, though nothing was fitted to them."}, "values": {"host_band_gap_eV": 0.86, "stable_charges": [2, 1, 0], "further_charges_may_be_stable": true, "transition_levels": [{"charges": "+2/+1", "above_valence_band_eV": 0.5, "below_conduction_band_eV": 0.37}, {"charges": "+1/0", "above_valence_band_eV": null, "below_conduction_band_eV": null}]}}, "DD-RSH-CAM": {"method": {"name": "DD-RSH-CAM supercell at one k-point, with the atoms relaxed from where r²SCAN+rVV10 left them after a search in PBEsol, and also from where the other hybrid did, and corrected for its size, with r²SCAN+rVV10's changes of energy in a larger supercell of 95 atoms at four k-points", "program": "Our DFT code, after the semilocal runs in VASP 6.6.1, with our own scripts for the search, the relaxations and the size correction", "known_error": "As it's run here, against 9 measured levels of interstitials (all in Si or Ge), this method was 0.23 eV off on average, or 20% of the gap (54% at worst), and mostly too high, where guessing mid-gap is 26% off. Any that it didn't find in the gap (2) count as at its edge. That missed our pass mark, since it lacked over a fifth of the levels. It gave no value for 1 more. For impurities of all sorts it missed our pass mark in Ge, since it lacked over a fifth of the levels and it often mistook the change from one guest to another: 30 levels were 23% of the gap off on average, and mostly too high. The tests of the method as it's run here weren't blind: the calculation, and our rules for which values count, were refined after results on those cases had been seen, though nothing was fitted to them."}, "values": {"host_band_gap_eV": 0.7, "stable_charges": [2, 1, 0], "further_charges_may_be_stable": true, "transition_levels": [{"charges": "+2/+1", "above_valence_band_eV": 0.52, "below_conduction_band_eV": 0.18}, {"charges": "+1/0", "above_valence_band_eV": null, "below_conduction_band_eV": null}], "capture_of_a_carrier": {"check_of_the_relaxation_energy": {"method": "r²SCAN+rVV10 in VASP, on its own structures, corrected for each cell's size", "in_the_first_supercell_at_one_k_point_eV": 0.11, "in_95_atoms_with_four_k_points_eV": 0.09}, "charge_before": 1, "captures": "hole", "zero_phonon_line_eV": 0.52, "relaxation_energy_eV": 0.14, "mean_phonon_energy_meV": null, "huang_rhys_factor": null, "classical_barrier_to_nonradiative_capture_eV": null, "emission_peak_if_radiative_eV": 0.38, "emission_width_at_300_K_eV": 0.2}}}}, "formation_energy_from_the_elements_in_mid_gap": {"about": "The guest comes from its element at 0 K, and any atom that it replaces returns to its own, so no compound limits their chemical potentials. The Fermi level is in the middle of HSE06's gap, and each method has its own lowest charge there. The elements have r²SCAN's structures and magnetic orders in each method, but for weak moments and moves worth under 0.05 eV, and any change that r²SCAN found in a larger supercell is added in each. Unless it's noted otherwise, the r²SCAN and rev-vdW-DF2 values are VASP's, shifted by our DFT code's difference from it on single points in r²SCAN. The HSE06 value comes from the same code and supercells as its levels, with no dispersion forces. The rev-vdW-DF2 value comes from single points in VASP on r²SCAN's structures and spins, at each charge within 0.5 eV of the lowest in r²SCAN. HSE06's and rev-vdW-DF2's formation energies haven't been checked against measurements. HSE06's value rests on elemental Cr, and a hybrid is poorly suited to a magnetic metal.", "r²SCAN+rVV10": {"program": "VASP, shifted towards our DFT code", "charge": 2, "energy_eV": 0.33}, "HSE06": {"program": "our DFT code", "charge": 2, "energy_eV": -0.11, "by_charge_with_fermi_level_at_valence_band_top_eV": {"+2": -0.97, "+1": -0.47}}, "rev-vdW-DF2": {"program": "VASP, shifted towards our DFT code", "charge": 2, "energy_eV": 0.89}, "agreement": {"on_the_sign": "they disagree", "spread_eV": 1.0, "spread_as_percent_of_the_mean_size": 226}}, "explaining_quantities": {"about": "These are for the first supercell, and the charges that came out stable, except those whose energy is only an estimate. Each functional relaxes from the last one's structure, and stops once it's predicted to gain under 8 meV more (16 in r²SCAN, after its first step), so distances may be a few hundredths of an Å off its own minimum, or still the last one's. One k-point can split bonds that should be equal, by as much as 6% for a soft centre in a narrow gap, and so a splitting of that size doesn't show a real distortion. A guest's move off its site may be false too. Orbitals are Kohn–Sham ones at the supercell's one k-point, which misses the band edges, and count from that functional's own valence-band top with no correction for the cell's charge, so they aren't transition levels. The nearest atoms needn't all be bonded.", "host_band_edges_on_r²SCAN+rVV10's_structure_with_the_mean_potentials_aligned": {"r²SCAN+rVV10": {"valence_band_top_eV": 0.0, "conduction_band_bottom_eV": 0.66}, "HSE06": {"valence_band_top_eV": -0.18, "conduction_band_bottom_eV": 0.66}}, "host_static_permittivity_in_r²SCAN_principal_values": [23.5, 102.9, 102.9], "r²SCAN+rVV10": {"moments_and_shares": "within VASP's atomic spheres", "by_charge": {"+3": {"nearest_atoms_Å": {"Te": [2.81, 2.81, 2.82, 2.83, 2.85, 2.85], "Bi": [3.44, 3.45]}, "largest_move_of_a_host_atom_Å": 0.28, "the_cell's_moment_μB": 3, "moment_on_the_guest_μB": 3.1, "highest_filled_orbital": {"eV": -0.32, "percent_on_the_guest": 2}, "lowest_empty_orbital": {"eV": 0.13, "percent_on_the_guest": 44}}, "+2": {"nearest_atoms_Å": {"Te": [2.83, 2.83, 2.88, 2.89, 2.9, 2.91], "Bi": [3.4, 3.4]}, "largest_move_of_a_host_atom_Å": 0.23, "the_cell's_moment_μB": 4, "moment_on_the_guest_μB": 3.41, "highest_filled_orbital": {"eV": 0.05, "percent_on_the_guest": 48}, "lowest_empty_orbital": {"eV": 0.31, "percent_on_the_guest": 47}}, "+1": {"nearest_atoms_Å": {"Te": [2.88, 2.89, 2.9, 2.9, 2.92, 2.93], "Bi": [3.35, 3.35]}, "largest_move_of_a_host_atom_Å": 0.18, "the_cell's_moment_μB": 5, "moment_on_the_guest_μB": 3.65, "highest_filled_orbital": {"eV": 0.27, "percent_on_the_guest": 51}, "lowest_empty_orbital": {"eV": 1.13, "percent_on_the_guest": 2}}}}, "HSE06": {"moments_and_shares": "Hirshfeld's and Voronoi's, in our DFT code", "by_charge": {"+2": {"nearest_atoms_Å": {"Te": [2.84, 2.84, 2.89, 2.9, 2.93, 2.94], "Bi": [3.41, 3.41]}, "largest_move_of_a_host_atom_Å": 0.23, "the_cell's_moment_μB": 4, "moment_on_the_guest_μB": 3.8, "highest_filled_orbital": {"eV": -0.21, "percent_on_the_guest": 16}, "lowest_empty_orbital": {"eV": 0.83, "percent_on_the_guest": 36}}, "+1": {"nearest_atoms_Å": {"Te": [2.9, 2.91, 2.92, 2.92, 2.94, 2.95], "Bi": [3.35, 3.35]}, "largest_move_of_a_host_atom_Å": 0.17, "the_cell's_moment_μB": 5, "moment_on_the_guest_μB": 4.19, "highest_filled_orbital": {"eV": 0.19, "percent_on_the_guest": 37}, "lowest_empty_orbital": {"eV": 1.42, "percent_on_the_guest": 2}}}}, "DD-RSH-CAM": {"moments_and_shares": "Hirshfeld's and Voronoi's, in our DFT code", "by_charge": {"+2": {"nearest_atoms_Å": {"Te": [2.86, 2.86, 2.92, 2.93, 2.95, 2.95], "Bi": [3.41, 3.41]}, "largest_move_of_a_host_atom_Å": 0.24, "the_cell's_moment_μB": 4, "moment_on_the_guest_μB": 3.82, "highest_filled_orbital": {"eV": -0.34, "percent_on_the_guest": 1}, "lowest_empty_orbital": {"eV": 1.0, "percent_on_the_guest": 29}}, "+1": {"nearest_atoms_Å": {"Te": [2.9, 2.91, 2.93, 2.93, 2.95, 2.96], "Bi": [3.34, 3.34]}, "largest_move_of_a_host_atom_Å": 0.17, "the_cell's_moment_μB": 5, "moment_on_the_guest_μB": 4.31, "highest_filled_orbital": {"eV": -0.06, "percent_on_the_guest": 31}, "lowest_empty_orbital": {"eV": 1.24, "percent_on_the_guest": 1}}}}}, "structure": {"host": {"relaxed_in": "r²SCAN+rVV10", "relaxed_by": "our DFT code", "cell": {"a": 4.395, "c": 31.38}, "sites": [["Bi", "6c", 0, 0, 0.3984], ["Te", "3a", 0, 0, 0], ["Te", "6c", 0, 0, 0.2137]], "starting_structure": "a measured one from the Crystallography Open Database"}, "defect_in_r²SCAN+rVV10": {"supercell_vectors_Å": [[-10.987, 3.806, 0.0], [-2.197, 6.344, -10.46], [-2.197, -8.881, -10.46]], "the_16_nearest_atoms_from_the_guest_by_charge_Å": {"+3": [["Te", 0.01, -2.38, 1.5], ["Te", 2.04, -1.26, -1.47], ["Te", -2.04, 1.27, 1.47], ["Te", -0.01, 2.4, -1.5], ["Te", -2.14, -1.2, -1.46], ["Te", 2.13, 1.22, 1.45], ["Bi", -0.03, -0.01, -3.44], ["Bi", 0.03, 0.03, 3.44], ["Te", -4.4, -2.49, 1.36], ["Te", 4.41, 2.52, -1.37], ["Te", 4.46, -2.51, 1.4], ["Te", -4.45, 2.52, -1.41], ["Te", -0.02, -5.13, -1.4], ["Te", 0.02, 5.15, 1.4], ["Bi", -4.37, -0.05, 3.11], ["Bi", 4.38, 0.07, -3.11]], "+2": [["Te", -2.06, 1.28, 1.46], ["Te", 2.07, -1.26, -1.46], ["Te", -2.16, -1.22, -1.46], ["Te", 2.17, 1.24, 1.45], ["Te", 0.01, -2.46, 1.53], ["Te", 0.01, 2.47, -1.53], ["Bi", -0.01, 0.0, -3.4], ["Bi", 0.03, 0.01, 3.4], ["Te", -4.38, -2.49, 1.38], ["Te", 4.4, 2.51, -1.38], ["Te", -4.42, 2.52, -1.41], ["Te", 4.44, -2.5, 1.41], ["Te", -0.02, -5.12, -1.4], ["Te", 0.04, 5.15, 1.4], ["Bi", -4.37, -0.03, 3.13], ["Bi", 4.38, 0.05, -3.12]], "+1": [["Te", 0.02, -2.47, 1.48], ["Te", 0.01, 2.48, -1.48], ["Te", -2.13, 1.3, 1.47], ["Te", 2.15, -1.29, -1.47], ["Te", -2.19, -1.26, -1.45], ["Te", 2.21, 1.27, 1.44], ["Bi", -0.01, -0.01, -3.35], ["Bi", 0.03, 0.03, 3.35], ["Te", -4.38, -2.48, 1.4], ["Te", 4.4, 2.5, -1.4], ["Te", -4.41, 2.5, -1.42], ["Te", 4.43, -2.48, 1.41], ["Te", -0.02, -5.12, -1.4], ["Te", 0.03, 5.13, 1.4], ["Bi", -4.39, 0.0, 3.15], ["Bi", 4.41, 0.02, -3.15]]}}}, "notes": {"on all the methods": ["Charges from +4 to −4 were calculated, in a supercell of 50 atoms whose images lie 11.6 Å apart. There, at one mean-value k-point, away from Γ, VASP relaxed 111 defect structures with PBEsol, and then, with r²SCAN+rVV10, the best at each charge that the defect held. A relaxation stops, often at its first step in the second functional, once it is predicted to gain under 4 meV more in the first or 8 meV in the second (16 after its first step), and that gain is counted. One that runs out of steps may have up to 50 meV left. The size correction (after Kumagai and Oba) uses a static permittivity of 23 to 103 by axis. Of the structures in PBEsol, 48 began from random places, at charges of +3, +2, +1 and 0. Where PBEsol left other forms near the best there, the lowest few were relaxed in r²SCAN+rVV10 too. Last, seven in PBEsol began from the best structure of a nearby charge. That stage found no clearly lower state that is counted.", "Only its likeliest places and some random ones were calculated, so a lower one may have been missed.", "A guest that takes a host atom's site, and leaves that atom between the others, can count as this defect too, but the search often misses such forms. The values aren't compared with those of the two as separate defects, which may cost less.", "Only the nearest neighbours are listed, so longer bonds may be left out.", "Every value leaves out spin–orbit coupling, which in r²SCAN+rVV10 narrows the host's gap by 0.60 eV (88%).", "The host was relaxed with its symmetry kept. On a coarser k-mesh that both codes took, VASP's gap with the supercell's PAW files differs from our DFT code's in HSE06 by −0.060 eV (−7.1%), and in DD-RSH-CAM by −0.023 eV (−3.4%). The conduction-band bottom is set by our DFT code's gap, so depths below it from VASP's cells would change by as much against VASP's own.", "DD-RSH-CAM's share of exact exchange comes from the electronic permittivity in r²SCAN, and wasn't made self-consistent. Fitted to the screening in the random-phase approximation on r²SCAN's bands, its inverse range is 1.16 Å⁻¹.", "Spin–orbit coupling closes the host's gap in r²SCAN, or nearly does, and may invert its bands, so that gap's change may understate how far the edges move.", "The search can still miss a lower structure. In 91 settled defects of a random sample, twelve further random starting structures at each charge that they held lowered the least energy at some Fermi level by over 0.1 eV in 11, in r²SCAN's first supercell. The median of those falls was 0.4 eV (17% of the gap), and the largest 1.9 eV. Counting unstable charges too, 27 of 424 states fell by over 0.1 eV. This record's values include no such further random structures.", "To scale any error here, 0.1 eV is 12% of this crystal's gap in HSE06. The tests and other runs of ours that the methods' notes cite mostly used earlier builds of the programs."], "on r²SCAN+rVV10": ["At a charge of −4, HSE06's search found another spin lower, by up to 1.98 eV. That may not have been run or counted in r²SCAN, so its energy there may be too high, and a level wrong or missing.", "Aligned by the mean electrostatic potential, HSE06's valence-band top lies 0.18 eV below r²SCAN+rVV10's, and its conduction-band bottom level with r²SCAN+rVV10's, whose gap is 0.66 eV with the supercell's settings. Unless it is said below, a deep level stays put while those edges move, so its depth changes by that edge's shift.", "With r²SCAN+rVV10, VASP also relaxed the states that are stable or nearly so in a larger supercell, of 95 atoms whose images lie 15.2 Å apart, and corrected them likewise. That changed their energies by −0.01 eV at +3, −0.04 eV at +2 and −0.01 eV at +1. In that cell they and the perfect crystal were last relaxed with four k-points in place of one, which by itself changed their energies by up to 0.08 eV. The results include those changes, while the structures and the relaxation that follows a capture are the first cell's. Any other charge takes the change of the nearest one that was repeated. Counting from the valence-band top, the first cell alone gave (+3/+2) at 0.18 eV; (+2/+1) at 0.41 eV; (+1/0) not settled.", "The level (+1/0) isn't given: a further electron may well be held like the one before it, but this method can't show how deeply. It isn't known whether the defect can turn negative.", "At a charge of +3, with three unpaired electrons and 85% of the atoms' spin on one Cr, it has 6 Te at 2.81 to 2.85 Å. At a charge of +2, with four unpaired electrons and 87% of the atoms' spin on one Cr, it has 6 Te at 2.83 to 2.91 Å and 2 Bi at 3.40 Å. At a charge of +1, with five unpaired electrons and 85% of the atoms' spin on one Cr, it has 6 Te at 2.88 to 2.93 Å and 2 Bi at 3.35 Å.", "From its element at 0 K, whatever else that would form, it costs 0.48 eV less.", "At a charge of +1 the defect can capture a hole from the valence-band top, which frees 0.43 eV. The atoms then move, by 3.2 amu^½ Å in mass-weighted distance, and give 0.11 eV to phonons, so the emission peaks at 0.32 eV. Of that relaxation, 0.06 eV is the correction for the cell's size, mostly for the ions' polarisation beyond it. The motion and its forces are only those within the cell. They relax too little within the cell for the phonons' energy to be told from noise, but by a classical estimate the band is 0.18 eV wide at half its height at 300 K. As it came, that energy is 11 meV, for a Huang–Rhys factor of 10.4, which is only for information. The two states' parabolas cross 0.22 eV up, which is the classical barrier to capture without light. Any error in HSE06's gap passes into these energies. This isn't the light of a transition within Cr's own d or f shells, which wasn't calculated. With so little relaxation the barrier can't be told from noise either. In our tests of an earlier version of this method in GaN, emission peaks were 0.15 to 0.9 eV too low, or 4 to 26% of its gap.", "Where Cr has a partly filled d or f shell, its levels are less sure, since r²SCAN misplaces such a shell. That near the valence-band top, and at so high a charge, (+3/+2) may not lie in the gap at all, given the error of the correction for the cell's size.", "These further numbers aren't settled. By r²SCAN+rVV10's own states, at +4, +3, +2, +1, 0, −1, −2, −3 and −4, (+1/0) lies 0.41 eV inside the conduction band.", "These numbers aren't settled, and are only for information. With the Fermi level at the valence-band top, the formation energy came out at 1.24 eV or less at a charge of 0. A bound isn't a run's energy, but that of the next charge with a weakly bound carrier added.", "With the Fermi level at the valence-band top, the formation energy is 1.31 eV at a charge of +4, 2.92 eV at −1 and 5.69 eV at −3. By these runs those charges are never stable, and in a larger cell the defect may not keep them.", "No formation energy is given at a charge of −4, where the spin that lay lowest in PBEsol had some of its charge in a band, so that the one that was kept may be an excited state.", "With the Fermi level less than 0.07 eV above the valence-band top its energy is below zero, so it would form until it had pushed the Fermi level back.", "The level (+3/+2) lies inside r²SCAN's own valence band, and would leave the gap if it moved with that edge to HSE06's.", "The chemical potentials rest on energies at 0 K in r²SCAN+rVV10, by our DFT code, of the elements, the host and any competing phases, each relaxed within its symmetry and searched for lower magnetic states in small cells. Those phases were picked from lists of known and predicted crystals by earlier calculations and learned potentials' estimates, so one may have been missed. Unmeasured cells that seem to be only the host with a little of the guest weren't counted.", "The potentials depend on a compound of which our lists have no measured structure. If it isn't really so stable, the defect would usually cost less."], "on HSE06": ["Our DFT code then relaxed the perfect cell and nine of the defect's structures in HSE06, on the same lattice but without dispersion forces. The perfect cell's atoms moved by up to 0.03 Å, which gained 0.03 eV, and the defect's structures were given the same moves beforehand. The valence-band top and the gap of 0.86 eV are HSE06's by our DFT code for the crystal's own cell, whose atoms were relaxed likewise, but on a k-mesh and with its symmetry kept. That widened the gap by 0.02 eV.", "At each structure's end our DFT code searched for a lower electronic state, with the net spin free. The atoms were held in that search, so it can miss a state that is lower only once they have moved. At a charge of −4 the state that counts is that search's, with two unpaired electrons, and lies 1.98 eV below the state with no net spin from which the search began, which is part of its gain on relaxing.", "With r²SCAN+rVV10, VASP also relaxed the states that are stable or nearly so in a larger supercell, of 95 atoms whose images lie 15.2 Å apart, and corrected them likewise. That changed their energies by −0.01 eV at +3, −0.04 eV at +2 and −0.01 eV at +1. In that cell they and the perfect crystal were last relaxed with four k-points in place of one, which by itself changed their energies by up to 0.08 eV. HSE06 wasn't run in that cell, and its energies at those charges are given the same changes. Any other charge takes the change of the nearest one that was repeated.", "As the Fermi level rises through the gap, the defect's charge goes from +2 to +1, then 0. (+2/+1) lies 0.50 eV above the valence-band top and 0.37 eV below the conduction-band bottom. (+1/0) isn't settled: at a charge of 0, a further electron may well be held like the one before it, but this method can't show by how much. It isn't known whether the defect can turn negative.", "Counting from the valence-band top, the study from r²SCAN+rVV10's energies, in HSE06's gap of 0.84 eV on r²SCAN's structure, has (+3/+2) at 0.16 eV; (+2/+1) at 0.43 eV; (+1/0) not settled.", "At a charge of +2, with four unpaired electrons and 93% of the atoms' spin on one Cr, it has 6 Te at 2.84 to 2.94 Å and 2 Bi at 3.41 Å. At a charge of +1, with five unpaired electrons and 84% of the atoms' spin on one Cr, it has 6 Te at 2.90 to 2.95 Å and 2 Bi at 3.35 Å.", "In HSE06 some of the charge is in a band at a charge of +4, so that state is left out.", "The defect's own relaxation in HSE06 gained 0.01 eV at +3, 0.01 eV at +2, 0.01 eV at +1, 0.04 eV at 0, 0.04 eV at −1, 0.19 eV at −3 and 2.30 eV at −4.", "At a charge of +1 the defect can capture a hole from the valence-band top, which frees 0.50 eV. The atoms then move, by 3.6 amu^½ Å in mass-weighted distance, and give 0.16 eV to phonons, so the emission peaks at 0.34 eV. Of that relaxation, 0.06 eV is the correction for the cell's size, mostly for the ions' polarisation beyond it. The motion and its forces are only those within the cell. By the forces that set off that motion, the phonons' mean energy is 12 meV, and so the Huang–Rhys factor is 14. That makes the band 0.10 eV wide at half its height in the cold, and 0.22 eV at 300 K. The two states' parabolas cross 0.18 eV up, which is the classical barrier to capture without light. Any error in HSE06's gap passes into these energies. Stiff modes rule the phonons' mean energy, so the Huang–Rhys factor is a lower bound. This isn't the light of a transition within Cr's own d or f shells, which wasn't calculated. This hybrid's light, as it's calculated here, wasn't checked against measurement.", "Where Cr has a partly filled d or f shell, its levels are less sure, since its starting structures and spins come from semilocal functionals, and a hybrid too can misplace such a shell.", "These further numbers aren't settled. By HSE06's own states, at +4, +3, +2, +1, 0, −1, −3 and −4, (+1/0) lies 0.43 eV inside the conduction band."], "on DD-RSH-CAM": ["Our DFT code then relaxed the perfect cell and ten of the defect's structures in DD-RSH-CAM, on the same lattice but without dispersion forces. The perfect cell's atoms hardly moved. The valence-band top and the gap of 0.70 eV are DD-RSH-CAM's by our DFT code for the crystal's own cell, whose atoms were relaxed likewise, but on a k-mesh and with its symmetry kept. That hardly changed the gap. DD-RSH-CAM's share of exact exchange falls from 100% at short range to 4% at long range, which is the inverse of the crystal's electronic permittivity, and is half way between at 0.4 Å.", "At each structure's end our DFT code searched for a lower electronic state, with the net spin free. The atoms were held in that search, so it can miss a state that is lower only once they have moved. At a charge of −3 that search, which begins afresh, ended 0.05 eV higher, so it says little of the state that counts. At a charge of −4 the state that counts is that search's, with four unpaired electrons, and lies 3.40 eV below the state with no net spin from which the search began, which is part of its gain on relaxing.", "At a charge of +3 the defect was also relaxed from the structure and spin that it has in HSE06, which gave no clearly lower state that it holds tightly.", "With r²SCAN+rVV10, VASP also relaxed the states that are stable or nearly so in a larger supercell, of 95 atoms whose images lie 15.2 Å apart, and corrected them likewise. That changed their energies by −0.01 eV at +3, −0.04 eV at +2 and −0.01 eV at +1. In that cell they and the perfect crystal were last relaxed with four k-points in place of one, which by itself changed their energies by up to 0.08 eV. DD-RSH-CAM wasn't run in that cell, and its energies at those charges are given the same changes. Any other charge takes the change of the nearest one that was repeated.", "As the Fermi level rises through the gap, the defect's charge goes from +2 to +1, then 0. (+2/+1) lies 0.52 eV above the valence-band top and 0.18 eV below the conduction-band bottom. (+1/0) isn't settled: at a charge of 0, a further electron may well be held like the one before it, but this method can't show by how much. It isn't known whether the defect can turn negative.", "Counting from the valence-band top, the study from r²SCAN+rVV10's energies, in HSE06's gap of 0.8 eV, has (+3/+2) at 0.16 eV; (+2/+1) at 0.43 eV; (+1/0) not settled. That puts (+3/+2) 0.68 eV and (+2/+1) 0.41 eV below HSE06's conduction-band bottom.", "At a charge of +2, with four unpaired electrons and 95% of the atoms' spin on one Cr, it has 6 Te at 2.86 to 2.95 Å and 2 Bi at 3.41 Å. At a charge of +1, with five unpaired electrons and 86% of the atoms' spin on one Cr, it has 6 Te at 2.90 to 2.96 Å and 2 Bi at 3.34 Å.", "In DD-RSH-CAM some of the charge is in a band at a charge of +4 and +3, so those are left out.", "The defect's own relaxation in DD-RSH-CAM gained 0.04 eV at +2, 0.03 eV at +1, 0.07 eV at 0, 0.06 eV at −1, 0.33 eV at −3 and 3.87 eV at −4.", "At a charge of +1 the defect can capture a hole from the valence-band top, which frees 0.52 eV. The atoms then move, by 3.6 amu^½ Å in mass-weighted distance, and give 0.14 eV to phonons, so the emission peaks at 0.38 eV. Of that relaxation, 0.06 eV is the correction for the cell's size, mostly for the ions' polarisation beyond it. The motion and its forces are only those within the cell. They relax too little within the cell for the phonons' energy to be told from noise, but by a classical estimate the band is 0.20 eV wide at half its height at 300 K. As it came, that energy is 11 meV, for a Huang–Rhys factor of 12.1, which is only for information. The two states' parabolas cross 0.26 eV up, which is the classical barrier to capture without light. Any error in DD-RSH-CAM's gap passes into these energies. This isn't the light of a transition within Cr's own d or f shells, which wasn't calculated. With so little relaxation the barrier can't be told from noise either. This hybrid's light, as it's calculated here, wasn't checked against measurement.", "Where Cr has a partly filled d or f shell, its levels are less sure, since its starting structures and spins come from semilocal functionals, and a hybrid too can misplace such a shell.", "These further numbers aren't settled. By DD-RSH-CAM's own states, at +4, +3, +2, +1, 0, −1, −3 and −4, (+1/0) lies 0.46 eV inside the conduction band. The energy of so spread an electron depends on the cell. At its one k-point, the perfect crystal's lowest empty level lies 0.57 eV above the conduction-band bottom, and the electron gains up to 0.07 eV by exchange with itself."]}, "run_times": ["HSE06 single point, with a search for lower states, in our DFT code, 2 runs (50 to 51 atoms): 509 to 3,570 s each on 8 vCPUs (Intel Xeon).", "HSE06 relaxation, with a search for lower states, in our DFT code, 11 runs (50 to 51 atoms): 956 to 7,808 s each on 8 vCPUs (Intel Xeon).", "HSE06 band edges of the host in our DFT code (5 atoms): 69 s on 16 vCPUs (Intel Xeon).", "HSE06 relaxation of the host's own cell in our DFT code (5 atoms): 56 s on 8 vCPUs (Intel Xeon).", "HSE06 band edges of the host in our DFT code (5 atoms): 27 s on 8 vCPUs (Intel Xeon).", "DD-RSH-CAM single point, with a search for lower states, in our DFT code, 2 runs (50 to 51 atoms): 1,260 to 2,815 s each on 8 vCPUs (AMD EPYC, Intel Xeon).", "DD-RSH-CAM relaxation, with a search for lower states, in our DFT code, 12 runs (50 to 51 atoms): 268 to 13,954 s each on 8 vCPUs (AMD EPYC, Intel Xeon).", "DD-RSH-CAM band edges of the host in our DFT code (5 atoms): 81 s on 16 vCPUs (Intel Xeon).", "DD-RSH-CAM relaxation of the host's own cell in our DFT code (5 atoms): 15 s on 8 vCPUs (AMD EPYC).", "HSE06 single point of a reference in our DFT code (2 atoms): 29 s on 8 vCPUs (AMD EPYC).", "r²SCAN+rVV10 single point, with a search for lower states, in our DFT code, 4 runs (50 to 51 atoms): 127 to 254 s each on 8 vCPUs (Intel Xeon).", "r²SCAN+rVV10 single point of a reference in our DFT code (2 atoms): 6 s on 8 vCPUs (AMD EPYC)."]}